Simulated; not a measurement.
{"formula": "RbS2", "space_group": "I-42d", "property": "electric field gradients and quadrupole couplings", "method": {"name": "r²SCAN+rVV10", "program": "dft", "known_error": "In our tests on 74 crystals, 83 quadrupole couplings of various elements lay typically 10% from the measured ones, and within 25% four times in five, though small ones can be far off."}, "notes": ["The gradients are for atoms at rest. Vzz is the tensor's principal value of largest size. A coupling is the size of eQVzz/h, for the isotope's tabulated quadrupole moment Q (Stone, IAEA, INDC(NDS)-0833, 2021). A site's number counts its element's sites in the structure's order.", "The remaining notes are on the crystal's structure and ground state.", "The gap in r²SCAN+rVV10 is typically 20 to 30% too narrow, by our tests."], "structure": {"cell": {"a": 10.79, "c": 12.822}, "sites": [["Rb", "8c", 0, 0, 0.167], ["Rb", "8d", 0.2988, 0.25, 0.125], ["S", "16e", 0.0631, 0.2425, 0.3009], ["S", "16e", 0.111, 0.6552, 0.639]], "relaxed_in": "r²SCAN+rVV10", "starting_structure": "a guess, made by putting other elements into another crystal's structure, and relaxing or resizing it with learned potentials"}, "values": {"sites": {"Rb1": {"Vzz_1e21_V_per_m2": 3.91, "asymmetry": 0.78, "Vzz_axis": "along c", "isotope": "87Rb", "quadrupole_coupling_size_MHz": 12.6, "highest_NQR_line_MHz": 6.92}, "Rb2": {"Vzz_1e21_V_per_m2": -1.24, "asymmetry": 0.09, "Vzz_axis": "at 56° to its shortest bond (to S)", "isotope": "87Rb", "quadrupole_coupling_size_MHz": 4.01, "highest_NQR_line_MHz": 2.01}, "S1": {"Vzz_1e21_V_per_m2": 27.5, "asymmetry": 0.25, "isotope": "33S", "quadrupole_coupling_size_MHz": 46.1, "highest_NQR_line_MHz": 23.3}, "S2": {"Vzz_1e21_V_per_m2": -25.6, "asymmetry": 0.59, "isotope": "33S", "quadrupole_coupling_size_MHz": 42.9, "highest_NQR_line_MHz": 22.7}}}, "ground_state": {"method": "r²SCAN+rVV10", "program": "dft", "energy_above_hull_meV_per_atom": 24, "magnetic_order": "none"}, "run_times": {"this_property": ["r²SCAN+rVV10 single point with electric field gradients (24 atoms, 75 k-points): 23 s on 16 vCPUs (Intel Xeon)."]}}